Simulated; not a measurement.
{"formula": "Ni5Pd2", "space_group": "Ibam", "property": "magnetocrystalline anisotropy and orbital moments", "method": {"name": "r²SCAN with spin–orbit coupling, in the projected form, by second variation, summed by tetrahedra, without the spins' canting", "program": "dft", "known_error": "On 20 ferromagnetic metals in our tests, given their measured structures and orders, it had the measured easy direction for 16 and the anisotropy constant within a factor of two for 10, but another order can reverse its sign. r²SCAN has no unique form for spins that can tilt. On 60 random magnets with small cells, in the DFT code but with smearing, older PAW data and coarser k-meshes, the spin–orbit part in its multicollinear form, which we trust less, differed from the projected form's by a median of 21%, and had the other sign for 6."}, "notes": ["The anisotropy field is 2K/M, the magnetic hardness is √(K/μ₀M²), and the bound on the energy product is for a coercivity as large as that field.", "The anisotropy is for 0 K, and includes the dipolar energy. We haven't tested the orbital moments against measurements.", "An element's sites are numbered as they come in the structure.", "The remaining notes are on the crystal's structure and ground state.", "r²SCAN can give a metal moments that are too large, or that the real one lacks, and can choose the wrong order."], "values": {"anisotropy_constant_MJ_per_m3": 0.36, "anisotropy_energy_meV_per_magnetic_atom": 0.038, "easy_axis": "b", "hard_axis": "a", "direction_is_clear_of_the_k_point_error": true, "anisotropy_field_T": 1.5, "magnetic_hardness_parameter": 1.1, "bound_on_the_energy_product_kJ_per_m3": 74, "spin_magnetisation_T": 0.61, "orbital_moments_μB": {"spins along b": {"Ni1": 0.066, "Ni2": 0.059, "Ni3": 0.058, "Pd": 0.027}, "spins along c": {"Ni1": 0.065, "Ni2": 0.056, "Ni3": 0.06, "Pd": 0.026}}}, "structure": {"cell": {"a": 6.273, "b": 10.77, "c": 5.045}, "sites": [["Ni", "4a", 0, 0, 0.25], ["Ni", "8g", 0, 0.2236, 0.25], ["Ni", "8j", 0.2255, 0.3678, 0], ["Pd", "8j", 0.1838, 0.6015, 0]], "relaxed_in": "r²SCAN", "starting_structure": "a calculated one from the Alexandria database"}, "ground_state": {"method": "r²SCAN", "program": "dft", "energy_above_hull_meV_per_atom": 113, "magnetic_order": "ferromagnetic"}, "notes_on_the_results": {"notes": ["Spin–orbit coupling is added to the collinear state by second variation. In r²SCAN the spin moments within atomic spheres are Ni1 0.85, Ni2 0.89, Ni3 0.89, Pd 0.23 μB.", "The easiest direction is b. Spins along c cost 0.0382 meV per magnetic atom more, and along a, the hardest, 0.0692. The barrier between the first two is K = 0.359 MJ/m³, to within about 0.026 from the k-points and how they are summed.", "In meV per magnetic atom, the energy along c less that along b is made of +0.0357 from spin–orbit coupling in second variation with smearing, +0.0031 from removing the smearing and −0.0007 from the dipolar fields between the atoms (without a sample's shape). Half the change in each element's spin–orbit energy is Ni +0.0126, Pd +0.0218. That splits what two elements cause together equally between them, and would add up to the first part if second order were exact.", "Orbital moments are means over a site's atoms, projected on orthogonalised (Löwdin) atomic orbitals, in second variation, and positive where parallel to the atom's spin.", "The dipolar part is summed over the spin density of the run without spin–orbit coupling. It leaves out each atom's field on itself, taking an atom to be all the points that lie nearest to it. With touching spheres as the atoms, it would be −0.0006 meV per magnetic atom, in place of −0.0007.", "In its projected form, r²SCAN sees the spin density only along the direction that is being tested, so a tilt of the spins away from that direction has no exchange field. Symmetry lets the spins cant when they lie along some of these directions. The projected form leaves out the energy of that canting, which can exceed the whole anisotropy, and reverse its sign.", "The finest k-mesh has 2,048 points. The directions' energies are summed on it by tetrahedra, which have no smearing but converge more slowly with the k-mesh. The density, the spin and orbital moments and the elements' shares have a Gaussian smearing of 0.1 eV. The PAW data and the cutoff, of 528 eV, are the defaults of the DFT code."]}, "run_times": {"this_property": ["r²SCAN single point (14 atoms, 256 k-points, spin-polarised): 45 s on 8 vCPUs (Intel Xeon).", "NumPy and SciPy, dipolar sum over the spin density: 6 s on 8 vCPUs (Intel Xeon).", "r²SCAN single point with force-theorem magnetic anisotropy, continued from the converged state, 2 runs (14 atoms, 256 k-points, spin-polarised): 82 s and 5.3 min (2,048-point k-mesh for the non-self-consistent bands) on 8 vCPUs (Intel Xeon).", "Together these used 60 vCPU-minutes."]}}